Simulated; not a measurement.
{"formula": "Zr6RhBi", "space_group": "Pm-3", "property": "optical response and colour of a metal", "method": {"name": "r²SCAN", "program": "dft", "known_error": "In our tests on 21 metals, its reflectance near 633 nm missed the measured one by 4 percentage points in the median, but by 19 to 28 in copper, TiN and AuAl₂, and in an earlier test by 38 in VN."}, "notes": ["The spectrum is that of independent particles, without local fields or spin–orbit coupling. The free electrons' damping isn't calculated, but taken as 0.1 eV. The transitions between bands are smeared by 0.1 eV, and their lifetimes, which would smooth peaks and dips, are left out.", "A reflectance is a flat surface's at normal incidence, and the colour is that of its mirror reflection in daylight. They and ε are means over polarisations. The film is free-standing and has that mean ε, and the sunlight is AM1.5G. The sphere is far smaller than the wavelength, and a value for a range is a mean over photon energy.", "The lowest plasmon is taken as the first energy at which ε₁ rises through zero with an ε₂ under 2, or under 5 if that zero is sharp. The strongest peak of energy loss can lie far higher. Over 8 eV ε₁ often grazes zero, so the plasmon can be many eV wide, and another zero could have counted. Its energy hasn't been tested against measurement."], "values": {"unscreened_plasma_energy_of_free_electrons_eV": 3.04, "lowest_plasmon_eV": 16.47, "interband_onset_eV": null, "reflectance_percent": {"450 nm": 57, "550 nm": 65, "633 nm": 71, "650 nm": 70}, "permittivity_at_633_nm": {"ε1": -16, "ε2": 27}, "interband_ε2": {"0.5 eV": 85, "0.75 eV": 57, "1 eV": 50, "1.25 eV": 50, "1.5 eV": 54, "2 eV": 25, "3 eV": 10, "5 eV": 8.4}, "plasmonic_quality_−ε1/ε2_at_633_nm": 0.59, "colour_CIELAB": {"L*": 85, "a*": 4, "b*": 8, "C*": 8}, "sunlight_absorbed_by_an_opaque_piece_percent": 34, "daylight_through_a_10_nm_film_percent": 23, "absorption_of_a_small_sphere_in_water_um2_per_um3": {"400 to 700 nm": 17, "700 to 1350 nm": 2.8}, "mean_interband_ε2_from_800_to_2500_nm": 56}, "structure": {"cell": {"a": 5.555}, "sites": [["Zr", "6f", 0.2384, 0, 0.5], ["Rh", "1a", 0, 0, 0], ["Bi", "1b", 0.5, 0.5, 0.5]], "relaxed_in": "r²SCAN", "starting_structure": "a calculated one from the Alexandria database"}, "ground_state": {"method": "r²SCAN", "program": "dft", "energy_above_hull_meV_per_atom": 102, "magnetic_order": "none"}, "notes_on_the_results": {"notes": ["The mean ε₁ first rises through zero at 0.75 eV, but with an ε₂ of 59 that is too damped to count as a plasmon. The lowest zero that is sharp, or has little loss, is the plasmon at 16.47 eV.", "Up to 8 eV, the mean ε₂ of the transitions between bands has a local peak of 13 at 3.8 eV. It is already over 1 at 0.3 eV, the lowest energy that is looked at, so no onset is given. A clear window, in which it stays under 1 just above the plasmon, is looked for only where the plasmon lies under 5 eV.", "The absorption of a small sphere of it in water has no strong, clear peak between 0.5 and 5 eV, but rises to 62 μm² per μm³ by 5 eV. The sphere's plasmon needs ε₁ near −3.5 and a small ε₂."]}, "run_times": {"this_property": ["r²SCAN single point with independent-particle optics (8 atoms, 432 k-points, 137 bands, k·p interpolation between the k-points): 49 s on 4 vCPUs (AMD EPYC)."]}}